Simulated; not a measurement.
{"film": "amorphous In–Ga–Zn oxide (In:Ga:Zn = 1:4:1)", "defect": "one H in an oxygen vacancy", "method": "Plane-wave PAW DFT in VASP 6.6.1, with the potentials In_d, Ga_d_GW, Zn, O and H, at 450 eV, in a periodic amorphous cell of about 72 metal atoms, made self-consistent at the one k-point (¼, ¼, ¼). Each run begins with a rough one in PBEsol, which in a charged cell gives a BRMIX warning, as it starts from neutral atoms. Every run is a single point at a structure that r²SCAN relaxed in our DFT code, in a cell that a learned potential had quenched. A defect's structure is a minimum from a search about one site. It needn't be the lowest there, nor its charge the stable one. The cell has one defect for about 100 O, and a uniform background cancels any charge. Its O are matched to the perfect film's by the least movement, which also names any vacant site, and a distance from the defect is from the nearest of that site and its H. r²SCAN and LAK are meta-GGAs, and HSE06 is a screened hybrid. A hyperfine coupling, as ESR or ENDOR sees it, is between the cell's one unpaired electron and a nucleus, with the atoms at rest, scalar relativity and no spin–orbit coupling. It has an isotropic (Fermi contact) part and a dipolar one, and its principal values include both. The core's polarisation is included for O, and left out for the metals. The nuclear g-factors are 5.586 for ¹H, −0.758 for ¹⁷O, 1.231 for ¹¹⁵In, 1.344 for ⁶⁹Ga and 0.350 for ⁶⁷Zn, from PySCF's table. An atom's spin is that within its own sphere, so the atoms' spins add up to less than one, and H's small sphere holds only about 37% of a neutral H atom's. The spread is the share of the atoms over which the spin lies, by the participation ratio of their spins' sizes. The pattern's standard deviation is that in field of all the ESR lines together, resolved splittings included, from the couplings of all the cell's In, Ga and H, taken as those isotopes, over all directions, at a g of 2 and in a much greater field. It isn't one line's width, and where one nucleus gives most of it, ESR may see separate lines. In, Ga and Zn count as bonded to O within 2.65, 2.35 and 2.5 Å, and to H within 2.45, 2.2 and 2.25, and H to O within 1.3.", "film's_making": "The film is modelled by 8 cubic, periodic and stoichiometric cells of 174 atoms, with no surface and no hydrogen of their own. A learned potential cooled each from a melt, at 10 K/ps from 1,900 to 700 K, at no pressure. r²SCAN relaxed the cells to zero pressure, though a cube keeps a shear stress of about 1 GPa, and aged them: it put a vacancy (neutral, and +2) or a proton at each O, or a hydride beside each metal atom, relaxed, undid that and relaxed again, and kept any form that was over 0.04 eV lower with no O–O or metal–metal bond. A wider search can still find lower ones. A sputtered or ALD film isn't made so, and its structure may differ.", "known_errors": "Such a form is almost never the stable one, and many sites have none. Of about 2,100, 99% lay over the mean of the two neighbouring charges in HSE06, and a neutral H atom by 1.7 to 3.2 eV. In eight small radicals in r²SCAN, each element's largest principal values were on average within 3% of those of PySCF with all electrons. In another, whose spin lies in a p orbital of O, r²SCAN's isotropic part there was 50% too large, and HSE06's 4%. At a Zn with spin in its d shell, the core's term that is left out can exceed the isotropic coupling. In six defects' cells in r²SCAN, four k-points moved the largest isotropic coupling by at most 3%, though in three the gap closed, so a larger cell, which wasn't tried, might not hold the electron so. LAK's and HSE06's values are at r²SCAN's structure, and would differ at their own. No second code has repeated a film.", "lab_check": "Against the largest principal values at ten nuclei, of interstitial Zn in ZnSe, H in CaF₂, muonium in MgO and the radicals ZnH, GaO and InO, HSE06's median miss was 5%, with eight within 30%, which passes our bars of 15% and three quarters. r²SCAN's was 5%, and LAK's 6%. But the only Ga and In among them, in GaO and InO, were 46 and 68% too small in HSE06, 30 and 44% in r²SCAN, and 10 and 12% in LAK. We found no measured coupling of a vacancy, or in a film.", "series": "Hyperfine couplings: single H atoms in oxygen vacancies in amorphous In–Ga–Zn oxide (In:Ga:Zn = 1:4:1)", "cell": {"name": "cell 4, site 149", "atoms_with_no_defect": "In12 Ga48 Zn12 O102", "side_Å": 12.87, "film's_density_g/cm³": 5.53}, "charge": "0", "hydrogen_is": "H on metal", "metals_about_the_vacant_site_in_the_perfect_film": "InGa2Zn", "atoms_within_4_Å_of_the_defect_or_described_below,_by_their_numbers_in_this_cell,_xyz_in_Å": "the vacant site: 0.23 -0.25 -0.67; H 173: 0.00 0.00 0.00; Ga 48: -0.90 -1.25 0.31; Zn 70: 1.03 1.13 0.65; O 155: 1.28 0.61 -1.73; In 2: 1.49 -1.65 -2.00; Ga 33: -0.23 1.14 -2.64; O 99: 0.22 -2.67 -0.32; O 170: -0.28 1.74 1.98; O 139: -2.30 -1.12 -0.88; O 75: -1.63 -1.07 1.95; O 79: -1.72 1.57 -1.63; O 83: 2.94 -1.29 -0.40; O 169: 1.52 -1.60 2.03; O 171: -1.31 -0.20 -3.47; Ga 42: -1.39 0.62 2.87; O 82: 2.78 0.98 1.49; O 118: -0.33 -2.73 -2.89; Ga 26: -2.82 0.05 -2.33; Ga 58: 3.07 -0.83 1.43; O 115: 1.64 3.13 0.72; O 92: 1.32 -0.89 -4.07; Ga 55: -0.94 -3.70 -1.47; In 0: 2.98 1.61 -2.53; Zn 62: 1.31 -3.43 1.39; Ga 41: 0.48 3.97 -0.63; Ga 27: -1.00 6.19 -2.61; In 5: -0.09 3.87 -5.03; O 72: -1.07 4.50 -1.79", "about_this_form": ["In r²SCAN this form's highest filled level lies over the conduction edge or within 0.3 eV of it, so in a larger cell the band may take its electrons."], "electrons": "one more than O²⁻, OH⁻, H⁻ and H₂ need", "energy_over_the_mean_of_the_two_neighbouring_charges'_forms_in_HSE06_in_dft,_which_is_positive_if_this_form_is_never_the_stable_one_eV": 1.25, "spin's_spread": {"r²SCAN": 0.042, "LAK": 0.038, "HSE06": 0.033}, "atom_with_the_most_spin_in_its_sphere": {"r²SCAN": "Ga 41", "LAK": "Ga 41", "HSE06": "Ga 41"}, "nuclei,_which_are_any_H_and_the_atoms_with_the_most_spin_or_contact_density": [{"nucleus": "¹H of atom 173", "neighbours_(and_how_many_O_each_metal_has)": "Ga at 1.57 Å (3 O), Zn at 1.66 Å (4 O); nearest O at 2.24 and 2.65 Å", "spin_in_s,_p_and_d": {"r²SCAN": "0.003 0.000 0.000", "LAK": "0.002 0.000 0.000", "HSE06": "0.002 0.000 0.000"}, "isotropic_coupling_MHz": {"r²SCAN": 10.1, "LAK": 8.6, "HSE06": 8.0}, "principal_values_MHz": {"r²SCAN": [8.8, 8.9, 12.7], "LAK": [7.2, 7.3, 11.3], "HSE06": [6.4, 6.5, 11.0]}}, {"nucleus": "⁶⁹Ga of atom 41", "neighbours": "O at 1.87, 1.88, 1.97 and 2.00 Å; nearest metal Ga at 2.94 Å", "from_the_defect_Å": 4.05, "in_the_perfect_film": "O at 1.86, 1.87, 1.88, 2.03 and 2.03 Å; nearest metal Ga at 2.95 Å", "moved_from_there_Å": 0.11, "spin_in_s,_p_and_d": {"r²SCAN": "0.122 0.086 0.005", "LAK": "0.129 0.088 0.004", "HSE06": "0.130 0.090 0.008"}, "isotropic_coupling_MHz": {"r²SCAN": 2434, "LAK": 2580, "HSE06": 2558}, "principal_values_MHz": {"r²SCAN": [2380, 2382, 2540], "LAK": [2519, 2523, 2698], "HSE06": [2501, 2502, 2671]}}, {"nucleus": "¹⁷O of atom 115", "neighbours_(and_how_many_O_each_metal_has)": "Ga at 1.93 Å (5 O), Ga at 1.97 Å (4 O), Ga at 1.97 Å (5 O), Zn at 2.09 Å (4 O)", "from_the_defect_Å": 3.61, "in_the_perfect_film": "Ga at 1.90 Å (5 O), Ga at 1.90 Å (5 O), Ga at 2.03 Å (5 O), Zn at 2.26 Å (4 O), Zn at 2.48 Å (5 O)", "moved_from_there_Å": 0.44, "spin_in_s,_p_and_d": {"r²SCAN": "0.010 0.043 0.000", "LAK": "0.010 0.047 0.000", "HSE06": "0.011 0.044 0.000"}, "isotropic_coupling_MHz": {"r²SCAN": -97, "LAK": -99, "HSE06": -103}, "principal_values_MHz": {"r²SCAN": [-88, -88, -114], "LAK": [-90, -90, -117], "HSE06": [-93, -94, -122]}}, {"nucleus": "¹⁷O of atom 72", "neighbours_(and_how_many_O_each_metal_has)": "Ga at 1.87 Å (4 O), Ga at 1.87 Å (4 O), Ga at 2.00 Å (4 O)", "from_the_defect_Å": 4.96, "in_the_perfect_film": "Ga at 1.87 Å (4 O), Ga at 1.87 Å (4 O), Ga at 2.03 Å (5 O)", "moved_from_there_Å": 0.1, "spin_in_s,_p_and_d": {"r²SCAN": "0.014 0.033 0.000", "LAK": "0.014 0.037 0.000", "HSE06": "0.015 0.033 0.000"}, "isotropic_coupling_MHz": {"r²SCAN": -131, "LAK": -133, "HSE06": -140}, "principal_values_MHz": {"r²SCAN": [-124, -125, -144], "LAK": [-126, -127, -147], "HSE06": [-132, -133, -154]}}, {"nucleus": "⁶⁹Ga of atom 27", "neighbours": "O at 1.81, 1.85, 1.87 and 1.90 Å; nearest metal Ga at 3.19 Å", "from_the_defect_Å": 6.79, "in_the_perfect_film": "O at 1.81, 1.87, 1.88 and 1.88 Å; nearest metal Ga at 3.13 Å", "moved_from_there_Å": 0.1, "spin_in_s,_p_and_d": {"r²SCAN": "0.010 0.006 0.001", "LAK": "0.010 0.005 0.001", "HSE06": "0.010 0.006 0.001"}, "isotropic_coupling_MHz": {"r²SCAN": 211, "LAK": 194, "HSE06": 189}, "principal_values_MHz": {"r²SCAN": [207, 208, 219], "LAK": [189, 190, 202], "HSE06": [185, 185, 197]}}, {"nucleus": "¹¹⁵In of atom 2", "neighbours": "O at 2.17, 2.19, 2.21, 2.29, 2.29 and 2.34 Å; nearest metal Ga at 3.18 Å", "from_the_defect_Å": 2.3, "in_the_perfect_film": "O at 2.15, 2.17, 2.21, 2.23, 2.27 and 2.28 Å; nearest metal Ga at 3.09 Å", "moved_from_there_Å": 0.28, "spin_in_s,_p_and_d": {"r²SCAN": "0.009 0.002 0.000", "LAK": "0.008 0.002 0.000", "HSE06": "0.008 0.002 0.000"}, "isotropic_coupling_MHz": {"r²SCAN": 284, "LAK": 226, "HSE06": 239}, "principal_values_MHz": {"r²SCAN": [282, 282, 287], "LAK": [224, 224, 230], "HSE06": [236, 236, 243]}}, {"nucleus": "¹¹⁵In of atom 5", "neighbours": "O at 2.07, 2.12, 2.15, 2.16 and 2.26 Å; nearest metal Zn at 3.14 Å", "from_the_defect_Å": 6.0, "in_the_perfect_film": "O at 2.08, 2.12, 2.14, 2.17 and 2.34 Å; nearest metal Zn at 3.16 Å", "moved_from_there_Å": 0.08, "spin_in_s,_p_and_d": {"r²SCAN": "0.003 0.000 0.000", "LAK": "0.003 0.000 0.000", "HSE06": "0.003 0.000 0.000"}, "isotropic_coupling_MHz": {"r²SCAN": 105, "LAK": 80, "HSE06": 75}, "principal_values_MHz": {"r²SCAN": [105, 105, 106], "LAK": [80, 80, 80], "HSE06": [75, 75, 76]}}], "ESR_pattern's_standard_deviation_mT": {"whole": {"r²SCAN": 104.0, "LAK": 107.1, "HSE06": 106.5}, "without_the_nucleus_that_adds_most": {"r²SCAN": 36.7, "LAK": 29.1, "HSE06": 29.9}}, "run_times": ["r²SCAN single point with spin, and hyperfine couplings, in VASP (174 atoms): 2,707 s on 16 vCPUs (AMD EPYC).", "LAK single point with spin, and hyperfine couplings, in VASP (174 atoms): 2,630 s on 16 vCPUs (Intel Xeon).", "HSE06 single point with spin, and hyperfine couplings, in VASP (174 atoms): 4,469 s on 32 vCPUs (Intel Xeon)."]}